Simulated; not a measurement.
{"formula": "Ca4SiP4", "space_group": "P4_2/nmc", "property": "band gap", "method": {"name": "HSE06, without phonons or spin–orbit coupling, but for the values that name the coupling", "program": "dft", "known_error": "In our tests on 150 semiconductors to which it gave 1 to 4 eV, HSE06 missed the measured gap by 0.3 eV on average, and was up to about 1 eV too narrow in ionic ones."}, "caution": "The crystal's structure or ground state is in some doubt; see the notes after the results.", "structure": {"origin_choice": 2, "cell": {"a": 8.256, "c": 6.116}, "sites": [["Ca", "8g", 0.25, 0.0196, 0.5696], ["Si", "2a", 0.75, 0.25, 0.75], ["P", "8g", 0.25, 0.5224, 0.0435]], "relaxed_in": "r²SCAN", "starting_structure": "a calculated one from the Alexandria database"}, "values": {"band_gap_eV": 1.19, "gap_type": "direct", "valence_top_at": "Γ", "conduction_bottom_at": "Γ", "least_direct_gap_eV": 1.19, "band_gap_with_spin_orbit_eV": 1.17}, "ground_state": {"method": "r²SCAN", "program": "dft", "energy_above_hull_meV_per_atom": 29, "band_gap_eV": 0.81, "magnetic_order": "none"}, "notes_on_the_results": {"notes": ["The gap with spin–orbit coupling is HSE06's, less the 0.02 eV that the coupling takes from the gap in r²SCAN on this structure.", "The remaining notes are on the crystal's structure and ground state.", "The crystal lies 29 meV per atom above another structure of this formula, one from the Materials Project in space group P-43n."]}, "run_times": {"this_property": ["HSE06 single point with band energies (18 atoms, 54 k-points, bands at 6 k-points): 36 s on 16 vCPUs (AMD EPYC).", "r²SCAN+SOC single point with band energies (18 atoms, 54 k-points, with a search for the band edges over many further k-points): 18 s on 16 vCPUs (AMD EPYC).", "Together these used 14 vCPU-minutes.", "Of these, the runs added for a study of the band edges with spin–orbit coupling (methods run: r²SCAN+SOC) used 4.8 vCPU-minutes.", "A calculation may also rest on runs that weren't added for it."]}}